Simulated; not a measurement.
{"formula": "AuTi4N3", "space_group": "P6_3/mmc", "property": "band gap", "method": {"name": "HSE06, without phonons or spin–orbit coupling, but for the values that name the coupling", "program": "dft", "known_error": "In our tests HSE06 closed several narrow gaps, of up to 0.3 eV, and an optical one of 0.75 eV. A zero can also be false where the real crystal has a lower symmetry."}, "notes": ["The calculation keeps the crystal's symmetry, so it could miss a gap that needs orbitals or charges to order, or atoms to pair."], "values": {"band_gap_eV": 0.0, "band_gap_with_spin_orbit_eV": 0.0}, "structure": {"cell": {"a": 3.001, "c": 23.362}, "sites": [["Au", "2c", "1/3", "2/3", 0.25], ["Ti", "4e", 0, 0, 0.1531], ["Ti", "4f", "1/3", "2/3", 0.0533], ["N", "2a", 0, 0, 0], ["N", "4f", "1/3", "2/3", 0.6053]], "relaxed_in": "r²SCAN", "starting_structure": "a calculated one from the Open Quantum Materials Database"}, "ground_state": {"method": "r²SCAN", "program": "dft", "energy_above_hull_meV_per_atom": 23, "band_gap_eV": 0.0, "band_gap_with_spin_orbit_eV": 0.0, "magnetic_order": "none"}, "notes_on_the_results": {"notes": ["When HSE06 is made self-consistent with spin–orbit coupling, there is still no gap."]}, "run_times": {"this_property": ["HSE06 single point with band energies (16 atoms, 162 k-points, bands at 8 k-points): 86 s on 16 vCPUs (Intel Xeon).", "HSE06 single point (16 atoms, 162 k-points): 19 s on 16 vCPUs (AMD EPYC).", "r²SCAN+SOC single point with band energies (16 atoms, 242 k-points, with a search for the band edges over many further k-points): 35 s on 16 vCPUs (AMD EPYC).", "HSE06+SOC single point with band energies (16 atoms, 162 k-points, bands at 4 k-points): 3.7 min on 32 vCPUs (AMD EPYC).", "Together these used 2.6 vCPU-hours."]}}